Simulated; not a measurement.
{"formula": "GeSi", "space_group": "P6_3mc", "property": "electric field gradients and quadrupole couplings", "method": {"name": "r²SCAN", "program": "dft", "known_error": "In our tests on 74 crystals, 83 quadrupole couplings of various elements lay typically 10% from the measured ones, and within 25% four times in five, though small ones can be far off."}, "notes": ["The gradients are for atoms at rest. Vzz is the tensor's principal value of largest size. A coupling is the size of eQVzz/h, for the isotope's tabulated quadrupole moment Q (Stone, IAEA, INDC(NDS)-0833, 2021)."], "caution": "The crystal's structure or ground state is in some doubt; see the notes after the results.", "values": {"sites": {"Ge": {"Vzz_1e21_V_per_m2": 1.02, "asymmetry": 0.0, "Vzz_axis": "along c (towards a neighbouring Si)", "isotope": "73Ge", "quadrupole_coupling_size_MHz": 4.82, "highest_NQR_line_MHz": 0.803}, "Si": {"Vzz_1e21_V_per_m2": 0.37, "asymmetry": 0.0}}}, "structure": {"cell": {"a": 3.905, "c": 6.454}, "sites": [["Ge", "2b", "1/3", "2/3", 0], ["Si", "2b", "1/3", "2/3", 0.374]], "relaxed_in": "r²SCAN", "starting_structure": "a calculated one from the Materials Project"}, "ground_state": {"method": "r²SCAN", "program": "dft", "energy_above_hull_meV_per_atom": 28, "magnetic_order": "none"}, "notes_on_the_results": {"notes": ["By Löwdin's projections, Ge's p orbital along the axis of Vzz holds 0.94 electrons, and the two across it 0.95 each on average. These counts move charge from anions to cations, so they compare only between sites with like neighbours, and to about 0.03 electron. In our tests an imbalance of under 0.2 electron followed the gradient poorly.", "The remaining notes are on the crystal's structure and ground state.", "Another structure of this formula, one from the Materials Project in space group P2_1, lies 19 meV per atom below the crystal.", "At its size, the gap in r²SCAN is typically 20 to 40% too narrow, by our tests, and can be under half the real one."]}, "run_times": {"this_property": ["r²SCAN single point with electric field gradients (4 atoms, 600 k-points): 5 s on 4 vCPUs (AMD EPYC).", "r²SCAN single point (4 atoms, 600 k-points): 6 s on 4 vCPUs (AMD EPYC).", "Together these used 44 vCPU-seconds."]}}